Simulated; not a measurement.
{"formula": "In5Ga2Sn", "space_group": "P-1", "property": "orbital make-up of the electronic states", "method": {"name": "r²SCAN, with Löwdin's projections of the states", "program": "our DFT code", "known_error": "In our tests on 61 crystals, our DFT code and VASP agreed within 0.05 eV on a centre and 1 point on a share nine times in ten, but another choice of orbitals often changes a share by 10 to 60% of itself, and typically moves a centre by 0.1 eV, or by 0.3 for an early metal's d and 0.7 for a metal's p."}, "notes": ["Our DFT code projects the states on free atoms' orbitals, made orthogonal by Löwdin's method, and our own script averages over energy, so counts and shares are approximate.", "A shell's centre is the mean energy of the middle 80% of its filled states, over all its element's atoms, and its marks are the means around their 10% and 90% points. Its count includes its share of the bonds, so a formally empty shell has one too.", "Energies are from the Fermi level, and states are counted down to −17 eV. A shell may have gaps between its marks, so its centre is a mean and needn't be a level. Weight in a distant band can pull a mark far out, and the centre too.", "Densities of states are of both spins, and are converged to about 5%, except beside narrow peaks and in dips. Those at the Fermi level are averaged over about 0.1 eV, so beside a steep edge they take in its tail.", "The rest of the states lies in shells that aren't named, such as most elements' outer s, or in no orbital, as between the atoms.", "These states are calculated without spin–orbit coupling, which would split In 5p and Sn 5p.", "The remaining notes are on the crystal's structure and ground state.", "r²SCAN puts grey tin, the reference for Sn, about 0.1 eV per atom too far below white tin, the metal (against the real difference in Mehl et al., arXiv:2010.07168). So a metal's formation energy can be about 0.1 eV too high for each Sn atom, as our fit to measured intermetallics also finds, with a wide scatter. That changes its energy above the hull only where elemental Sn is a competing phase."], "structure": {"cell": {"a": 4.193, "b": 6.403, "c": 7.831, "alpha": 97.32, "beta": 92.98, "gamma": 106.07}, "sites": [["In", "1a", 0, 0, 0], ["In", "2i", 0.5289, 0.1202, 0.7265], ["In", "2i", 0.545, 0.3952, 0.281], ["Ga", "2i", -0.0268, 0.7856, 0.5184], ["Sn", "1c", 0, 0.5, 0]], "relaxed_in": "r²SCAN", "starting_structure": "a calculated one from the Alexandria database"}, "values": {"filled_shells": {"In 5s": {"electrons_per_atom": 1.2, "centre_eV": -4.76, "lower_mark_eV": -8.7, "upper_mark_eV": -1.2}, "In 5p": {"electrons_per_atom": 1.7, "centre_eV": -3.63, "lower_mark_eV": -8.5, "upper_mark_eV": -0.5}, "Ga 4s": {"electrons_per_atom": 1.2, "centre_eV": -5.6, "lower_mark_eV": -9.3, "upper_mark_eV": -1.5}, "Ga 4p": {"electrons_per_atom": 2.0, "centre_eV": -3.38, "lower_mark_eV": -7.9, "upper_mark_eV": -0.5}, "Sn 5s": {"electrons_per_atom": 1.5, "centre_eV": -6.73, "lower_mark_eV": -9.4, "upper_mark_eV": -2.1}, "Sn 5p": {"electrons_per_atom": 2.4, "centre_eV": -2.84, "lower_mark_eV": -6.8, "upper_mark_eV": -0.5}}, "states_at_the_fermi_level_per_eV_per_atom": 0.41, "mean_states_per_eV_per_atom_in_ranges_from_the_fermi_level": {"−1.5 to 0 eV": 0.46, "−0.3 to 0 eV": 0.43, "0 to 0.3 eV": 0.41, "0 to 1.5 eV": 0.44}, "shares_at_the_fermi_level_percent": {"In 5p": 43, "Ga 4p": 19, "Sn 5p": 15, "In 5s": 15, "Ga 4s": 5, "Sn 5s": 2, "the rest": 2}, "states_at_the_fermi_level_per_eV_per_atom_of_its_element": {"In 5s": 0.097, "In 5p": 0.28, "Ga 4s": 0.078, "Ga 4p": 0.31, "Sn 5s": 0.062, "Sn 5p": 0.49}}, "ground_state": {"method": "r²SCAN", "program": "our DFT code", "energy_above_hull_meV_per_atom": 74, "magnetic_order": "none"}, "notes_on_the_results": {"notes": ["Within 1.5 eV of the Fermi level the density of states, per eV and atom and averaged over about 0.1 eV, is highest (0.50) at −0.55 eV. Within 1.5 eV of the Fermi level it is lowest (0.40) at +0.35 eV."]}, "run_times": {"this_property": ["Our DFT code, r²SCAN single point with density of states (8 atoms, 270 k-points, 1,584-point k-mesh for the density of states): 55 s on 16 vCPUs (AMD EPYC)."]}}